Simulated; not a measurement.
{"formula": "Y2RuIr", "space_group": "P4/mmm", "property": "orbital make-up of the electronic states", "method": {"name": "r²SCAN, with Löwdin's projections of the states", "program": "our DFT code", "known_error": "In our tests on 61 crystals, our DFT code and VASP agreed within 0.05 eV on a centre and 1 point on a share nine times in ten, but another choice of orbitals often changes a share by 10 to 60% of itself, and typically moves a centre by 0.1 eV, or by 0.3 for an early metal's d and 0.7 for a metal's p."}, "notes": ["Our DFT code projects the states on free atoms' orbitals, made orthogonal by Löwdin's method, and our own script averages over energy, so counts and shares are approximate.", "A shell's centre is the mean energy of the middle 80% of its filled states, over all its element's atoms, and its marks are the means around their 10% and 90% points. Its count includes its share of the bonds, so a formally empty shell has one too.", "Energies are from the Fermi level, and states are counted down to −12 eV, or −17 for Y 4d. A shell may have gaps between its marks, so its centre is a mean and needn't be a level. Weight in a distant band can pull a mark far out, and the centre too.", "Densities of states are of both spins, and are converged to about 5%, except beside narrow peaks and in dips. Those at the Fermi level are averaged over about 0.1 eV, so beside a steep edge they take in its tail.", "The rest of the states lies in shells that aren't named, such as most elements' outer s, or in no orbital, as between the atoms. Most metals' empty p shells aren't projected on, so their neighbours' counts and shares take in part of that weight.", "The d shell of Y is wide enough to take in part of the neighbours' states, so its weight in the filled states and at the Fermi level can be too high.", "These states are calculated without spin–orbit coupling, which would split Ir 5d."], "caution": "The crystal's structure or ground state is in some doubt; see the notes after the results.", "values": {"filled_shells": {"Y 4d": {"electrons_per_atom": 2.1, "centre_eV": -2.17, "lower_mark_eV": -3.8, "upper_mark_eV": -0.6}, "Ru 4d": {"electrons_per_atom": 7.5, "centre_eV": -1.39, "lower_mark_eV": -2.7, "upper_mark_eV": -0.6}, "Ir 5d": {"electrons_per_atom": 8.1, "centre_eV": -2.4, "lower_mark_eV": -3.4, "upper_mark_eV": -1.1}}, "states_at_the_fermi_level_per_eV_per_atom": 0.44, "mean_states_per_eV_per_atom_in_ranges_from_the_fermi_level": {"−1.5 to 0 eV": 1.31, "−0.3 to 0 eV": 0.52, "0 to 0.3 eV": 0.43, "0 to 1.5 eV": 0.38}, "shares_at_the_fermi_level_percent": {"Y 4d": 30, "Ir 5d": 25, "Ru 4d": 24, "the rest": 21}, "states_at_the_fermi_level_per_eV_per_atom_of_its_element": {"Y 4d": 0.27, "Ru 4d": 0.43, "Ir 5d": 0.44}}, "structure": {"cell": {"a": 3.407, "c": 6.788}, "sites": [["Y", "2g", 0, 0, 0.2477], ["Ru", "1c", 0.5, 0.5, 0], ["Ir", "1d", 0.5, 0.5, 0.5]], "relaxed_in": "r²SCAN", "starting_structure": "a calculated one from the Alexandria database"}, "ground_state": {"method": "r²SCAN", "program": "our DFT code", "energy_above_hull_meV_per_atom": 52, "magnetic_order": "none"}, "notes_on_the_results": {"notes": ["Within 1.5 eV of the Fermi level the density of states, per eV and atom and averaged over about 0.1 eV, is highest (1.94) at −1.15 eV. Within 1.5 eV of the Fermi level it is lowest (0.21) at +0.70 eV.", "The remaining notes are on the crystal's structure and ground state.", "Another structure of this formula, one from the Materials Project in space group Fm-3m, lies 21 meV per atom below the crystal."]}, "run_times": {"this_property": ["Our DFT code, r²SCAN single point with density of states (4 atoms, 600 k-points, 3,610-point k-mesh for the density of states): 36 s on 4 vCPUs (Intel Xeon)."]}}